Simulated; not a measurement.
{"material": "amorphous Ba₂Sc₂O₅ on GaN", "family": "amorphous insulators on GaN and silicon carbide", "design": {"channel": "GaN", "host": "Ba", "guest": "Sc", "share": 0.5, "nitrogen": 0}, "what": "one cell of amorphous Ba₂Sc₂O₅", "formula": "Ba22Sc22O55", "method": "Quenched from the melt with the learned potential PET-MAD, which also gave the vibrations, and relaxed with its cell in r²SCAN (our DFT code). The gap with vibrations is from one snapshot, so its difference from the gap at rest is noisy. A gap is at Γ. It passes over one filled level for every 20 anions, and up to as many empty ones that are spread over fewer than ten atoms. Our DFT code is version 0.2.0, and VASP is version 6.6.1, in our patched build r10. PET-MAD gives forces in two ways, as the gradient of its energy and by a quicker direct prediction, which needn't agree with it. This cell was quenched with the gradient, and the glasses in the method's own check against measurements with the direct forces. The optical permittivity is from r²SCAN in VASP.", "check_against_measurements": {"summary": "Barriers for holes were compared with 18 photoemission values from three groups, mostly of simple oxides on GaN. A change of insulator within one group's values was 0.63 eV off, against 1.03 eV for predicting no change, but among the metal oxides alone it was hardly better than predicting no change. Barriers for electrons failed the same check (1.6 eV off, no better than no change), and oxynitrides, the interface's own dipole and the other properties are unchecked.", "properties": {"barrier for holes": {"bar": "missed, with an error in a change of 0.63 eV, where 0.5 was allowed and predicting no change gives 1.03", "least_change_taken_as_resolved": "0.65 eV"}}, "failed": {"barrier for electrons": "an error in a change of 1.63 eV, against a bar of 0.50 and 1.60 for predicting no change"}}, "known_limit": "Against 12 measured cases on GaN and SiC, ten of this method's conduction edges were within about 0.8 eV, as often high as low. MgO's was about 3 eV too low, and that of an oxide of Al and Ti 1.5 eV too high. So a change in the barrier for electrons between insulators was no better than predicting none.", "caveats": ["By our own rule, a cell is partly crystallised if its cations' strongest Bragg peak is over half a perfect crystal's. Glassy ones have 0.15 to 0.4 of it, and some lie between.", "The hybrid's gaps of these glasses can miss those of real films by about 2 eV either way. Silica's is 9.9 eV against a measured 8.9 (Afanas'ev and Stesmans, 2000), and MgO's barriers on GaN are 2.3 eV for holes and 0.1 for electrons, against a measured 1.2 and 2.8 (Supardan and colleagues, 2019)."], "quench_ps": 13.8, "partly_crystallised": false, "density_g_cm3": 4.098, "optical_permittivity_zz": 3.333, "gap_ev": {"r2scan": 2.624, "hse06": 3.429, "dielectric_dependent_pbe0": 4.556, "dielectric_dependent_pbe0_with_vibrations": 4.495}, "cations": {"Ba": {"anions_around": 5.091, "median_bond_angstrom": 2.663}, "Sc": {"anions_around": 4.636, "median_bond_angstrom": 2.034}}, "largest_force_left_ev_angstrom": 0.046, "structure_from_learned_potential": {"lattice_angstrom": [[12.556, 0.0, 0.0], [0.0, 12.556, 0.0], [0.0, 0.0, 12.556]], "sites_fractional": [["Sc", 0.3678, 0.5014, 0.7361], ["Sc", 0.1541, 0.1625, 0.2946], ["O", 0.2021, 0.0978, 0.1505], ["Ba", 0.791, 0.0173, 0.9649], ["Ba", 0.7971, 0.4349, 0.0009], ["O", 0.3869, 0.5203, 0.9011], ["Sc", 0.083, 0.2087, 0.5962], ["Ba", 0.4333, 0.1083, 0.3828], ["O", 0.3832, 0.9808, 0.9995], ["O", 0.3434, 0.7987, 0.839], ["Sc", 0.5039, 0.0065, 0.9002], ["O", 0.5707, 0.9091, 0.3627], ["Sc", 0.966, 0.2538, 0.8774], ["Ba", 0.6132, 0.223, 0.1365], ["O", 0.1006, 0.2326, 0.9729], ["O", 0.0523, 0.7226, 0.2914], ["O", 0.7282, 0.4787, 0.4545], ["Sc", 0.044, 0.5629, 0.2661], ["O", 0.1697, 0.0022, 0.926], ["O", 0.2304, 0.7993, 0.0947], ["Ba", 0.0843, 0.7074, 0.507], ["Ba", 0.2693, 0.1694, 0.8415], ["Sc", 0.8888, 0.7559, 0.3078], ["O", 0.5196, 0.5539, 0.7007], ["O", 0.8241, 0.7082, 0.4448], ["O", 0.8828, 0.5979, 0.2646], ["O", 0.9594, 0.0935, 0.9111], ["O", 0.797, 0.2576, 0.8879], ["Ba", 0.0502, 0.4686, 0.7083], ["O", 0.823, 0.9443, 0.7654], ["Sc", 0.6775, 0.9062, 0.7338], ["O", 0.1438, 0.8166, 0.659], ["Ba", 0.4814, 0.8108, 0.5117], ["O", 0.4354, 0.9977, 0.5528], ["Ba", 0.1658, 0.4152, 0.9932], ["Ba", 0.7369, 0.6172, 0.6227], ["Sc", 0.2592, 0.8738, 0.9583], ["Sc", 0.8908, 0.9853, 0.214], ["O", 0.24, 0.3052, 0.3151], ["Ba", 0.8596, 0.2628, 0.3098], ["O", 0.5941, 0.3699, 0.9548], ["O", 0.3629, 0.4569, 0.5648], ["Sc", 0.3509, 0.1101, 0.0903], ["Ba", 0.6351, 0.4969, 0.2771], ["Ba", 0.2404, 0.9779, 0.5752], ["Ba", 0.7404, 0.9216, 0.4626], ["O", 0.9821, 0.4338, 0.3575], ["O", 0.028, 0.0554, 0.5848], ["O", 0.7481, 0.3721, 0.1771], ["O", 0.0572, 0.2218, 0.4297], ["O", 0.3323, 0.3478, 0.7553], ["O", 0.9446, 0.9155, 0.3624], ["O", 0.8041, 0.8431, 0.2064], ["O", 0.0011, 0.1054, 0.2648], ["O", 0.7644, 0.0731, 0.1747], ["O", 0.1128, 0.5564, 0.127], ["Sc", 0.4387, 0.395, 0.9823], ["Ba", 0.0231, 0.9432, 0.7752], ["O", 0.3748, 0.2472, 0.0079], ["O", 0.9396, 0.5601, 0.5681], ["Sc", 0.2155, 0.7331, 0.7687], ["O", 0.6061, 0.8876, 0.8774], ["O", 0.1257, 0.7792, 0.8882], ["O", 0.2253, 0.169, 0.6427], ["Sc", 0.512, 0.1079, 0.643], ["Sc", 0.1225, 0.3769, 0.412], ["Sc", 0.6417, 0.2487, 0.8593], ["O", 0.982, 0.4152, 0.9066], ["Sc", 0.0761, 0.0788, 0.0247], ["Sc", 0.3141, 0.5634, 0.4551], ["O", 0.4414, 0.2286, 0.5548], ["O", 0.6089, 0.1171, 0.9448], ["O", 0.5175, 0.3188, 0.3065], ["O", 0.4124, 0.5314, 0.3359], ["O", 0.992, 0.95, 0.0958], ["O", 0.6241, 0.2388, 0.7037], ["O", 0.2137, 0.0493, 0.3812], ["Ba", 0.8139, 0.1419, 0.6602], ["Ba", 0.3021, 0.6268, 0.1738], ["O", 0.1749, 0.5322, 0.3756], ["O", 0.4665, 0.087, 0.187], ["Sc", 0.3094, 0.3057, 0.6054], ["O", 0.9955, 0.2592, 0.7199], ["Ba", 0.1534, 0.9036, 0.2527], ["O", 0.3003, 0.7161, 0.4729], ["Ba", 0.6048, 0.9213, 0.1804], ["Ba", 0.0305, 0.741, 0.0521], ["Sc", 0.869, 0.5409, 0.4258], ["Ba", 0.5644, 0.3872, 0.5652], ["O", 0.6494, 0.0215, 0.6308], ["O", 0.6431, 0.7804, 0.6503], ["O", 0.8369, 0.1094, 0.4551], ["O", 0.2261, 0.5816, 0.7253], ["Ba", 0.5135, 0.6936, 0.8442], ["O", 0.1538, 0.3603, 0.5645], ["O", 0.4415, 0.0728, 0.7773], ["Sc", 0.3841, 0.3847, 0.2744], ["Sc", 0.9811, 0.0613, 0.4314], ["O", 0.3982, 0.4457, 0.1276]]}, "structure_after_r2scan": {"lattice_angstrom": [[12.307, 0.018, 0.06], [0.018, 12.544, 0.371], [0.06, 0.371, 12.846]], "sites_fractional": [["Sc", 0.3636, 0.5047, 0.7251], ["Sc", 0.1567, 0.16, 0.2933], ["O", 0.2022, 0.0983, 0.1522], ["Ba", 0.794, 0.0094, 0.9738], ["Ba", 0.7926, 0.4348, 0.9854], ["O", 0.38, 0.513, 0.8875], ["Sc", 0.0821, 0.2085, 0.5921], ["Ba", 0.4433, 0.1106, 0.3845], ["O", 0.39, 0.9706, 0.0098], ["O", 0.342, 0.7985, 0.8424], ["Sc", 0.5051, 0.9985, 0.903], ["O", 0.5673, 0.9108, 0.3705], ["Sc", 0.965, 0.2525, 0.8744], ["Ba", 0.6149, 0.225, 0.1311], ["O", 0.0991, 0.2381, 0.9721], ["O", 0.0467, 0.7244, 0.2976], ["O", 0.7311, 0.4644, 0.456], ["Sc", 0.0374, 0.5676, 0.2678], ["O", 0.1767, 0.0067, 0.9334], ["O", 0.2263, 0.799, 0.0978], ["Ba", 0.095, 0.7105, 0.5129], ["Ba", 0.2692, 0.1757, 0.838], ["Sc", 0.8815, 0.7594, 0.3165], ["O", 0.5175, 0.5613, 0.6918], ["O", 0.8084, 0.7057, 0.4495], ["O", 0.8724, 0.6027, 0.2761], ["O", 0.962, 0.0927, 0.9156], ["O", 0.7952, 0.2561, 0.8871], ["Ba", 0.0574, 0.4622, 0.7007], ["O", 0.831, 0.9413, 0.782], ["Sc", 0.6857, 0.9013, 0.7449], ["O", 0.1467, 0.8198, 0.6628], ["Ba", 0.4772, 0.8073, 0.5214], ["O", 0.4423, 0.9971, 0.5588], ["Ba", 0.1542, 0.4253, 0.9904], ["Ba", 0.7364, 0.6171, 0.622], ["Sc", 0.2607, 0.8721, 0.961], ["Sc", 0.8907, 0.9907, 0.2216], ["O", 0.2453, 0.3006, 0.3111], ["Ba", 0.8576, 0.2685, 0.3097], ["O", 0.5927, 0.3666, 0.9463], ["O", 0.3638, 0.4626, 0.5566], ["Sc", 0.3525, 0.1041, 0.0877], ["Ba", 0.6433, 0.4951, 0.2767], ["Ba", 0.2417, 0.9833, 0.5749], ["Ba", 0.7349, 0.9233, 0.4758], ["O", 0.9807, 0.435, 0.3605], ["O", 0.0254, 0.0564, 0.5843], ["O", 0.7513, 0.3775, 0.1653], ["O", 0.0598, 0.2197, 0.4261], ["O", 0.3236, 0.3512, 0.7418], ["O", 0.9348, 0.9171, 0.371], ["O", 0.8072, 0.8468, 0.2047], ["O", 0.9982, 0.1092, 0.2709], ["O", 0.7606, 0.0759, 0.1799], ["O", 0.097, 0.5615, 0.1263], ["Sc", 0.4354, 0.3923, 0.9777], ["Ba", 0.032, 0.955, 0.7797], ["O", 0.3781, 0.2418, 0.9999], ["O", 0.9438, 0.5612, 0.5666], ["Sc", 0.2106, 0.7347, 0.7779], ["O", 0.6071, 0.8779, 0.8823], ["O", 0.1216, 0.7848, 0.8945], ["O", 0.2262, 0.1684, 0.6407], ["Sc", 0.5131, 0.106, 0.6471], ["Sc", 0.126, 0.3733, 0.4031], ["Sc", 0.6382, 0.2428, 0.86], ["O", 0.9771, 0.4168, 0.8917], ["Sc", 0.0801, 0.0819, 0.0278], ["Sc", 0.3209, 0.5621, 0.4369], ["O", 0.4459, 0.2304, 0.5537], ["O", 0.6089, 0.1079, 0.9483], ["O", 0.5228, 0.3125, 0.2949], ["O", 0.4215, 0.527, 0.3216], ["O", 0.9963, 0.9578, 0.1075], ["O", 0.6239, 0.2356, 0.7077], ["O", 0.2163, 0.0441, 0.3809], ["Ba", 0.8142, 0.1454, 0.6604], ["Ba", 0.2943, 0.6206, 0.1688], ["O", 0.1824, 0.5286, 0.3585], ["O", 0.4639, 0.0877, 0.1898], ["Sc", 0.3104, 0.3082, 0.5979], ["O", 0.0005, 0.2527, 0.7198], ["Ba", 0.1621, 0.9, 0.2561], ["O", 0.3033, 0.7139, 0.4548], ["Ba", 0.6013, 0.9259, 0.1893], ["Ba", 0.0191, 0.7558, 0.0607], ["Sc", 0.8684, 0.5388, 0.4318], ["Ba", 0.5685, 0.3889, 0.573], ["O", 0.6549, 0.021, 0.6434], ["O", 0.6501, 0.7807, 0.6616], ["O", 0.8318, 0.1141, 0.4585], ["O", 0.2231, 0.5909, 0.7198], ["Ba", 0.5112, 0.6883, 0.8395], ["O", 0.1537, 0.359, 0.5531], ["O", 0.4408, 0.0707, 0.7815], ["Sc", 0.3879, 0.382, 0.2652], ["Sc", 0.9778, 0.0626, 0.4339], ["O", 0.3921, 0.4422, 0.1175]]}, "run_times": ["r²SCAN and HSE06 on the channel's crystal in our DFT code (4 atoms): 11 s on 16 vCPUs (Intel Xeon).", "melt and quench of the insulator on the channel with PET-MAD, 10 runs (276 atoms): 1,016 to 2,863 s each on 16 vCPUs (AMD EPYC, Intel Xeon).", "r²SCAN relaxation of the stack in our DFT code, 10 runs (366 atoms): 542 to 1,693 s each on 16 vCPUs (Intel Xeon).", "melt, quench and vibrations of the glass with PET-MAD, on its energy's gradient, 6 runs (99 atoms): 3,218 to 3,469 s each on 4 vCPUs (AMD EPYC).", "r²SCAN relaxation of the glass in our DFT code, 6 runs (99 atoms): 123 to 470 s each on 16 vCPUs (AMD EPYC, Intel Xeon).", "levels of the glass in our DFT code, once with HSE06 and twice with dielectric-dependent PBE0, 6 runs (99 atoms): 305 to 366 s each on 16 vCPUs (AMD EPYC)."]}